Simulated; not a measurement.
{"formula": "Sr4CrTaO8", "space_group": "Cmmm", "property": "band gap and magnetic moments under pressure", "method": {"name": "r²SCAN+U (U = 1 eV on Cr), from cells of slightly less and more volume with the shape and atoms relaxed, at 0 K", "program": "dft", "known_error": "In our tests of r²SCAN on nine mostly stiff crystals without moments, the gap's dE/d ln V was on average 1.0 eV from the measured one and its dE/dP 7 meV per GPa, though a soft crystal's error per GPa can be many times that, and those tests say nothing of a magnet's slopes."}, "notes": ["The slopes leave out spin–orbit coupling, which can change them.", "The remaining notes are on the crystal's structure and ground state.", "In our tests on oxides, the gap in r²SCAN with a U missed measured ones by 0.5 eV on average, and was about as often too wide as too narrow.", "r²SCAN+U can choose the wrong magnetic order, or give one to a crystal that really has none."], "caution": "Some of these results are doubtful; see the notes after them.", "values": {"gap_slope_with_pressure_meV_per_GPa": -5.1, "gap_slope_with_log_volume_eV": 0.7, "least_direct_gap_slope_with_log_volume_eV": 0.65, "log_moment_slope_with_log_volume": 0.17, "hydrostatic_bulk_modulus_GPa": 137}, "structure": {"cell": {"a": 5.545, "b": 12.671, "c": 5.537}, "sites": [["Sr", "4i", 0, 0.3515, 0], ["Sr", "4j", 0, 0.145, 0.5], ["Cr", "2a", 0, 0, 0], ["Ta", "2c", 0.5, 0, 0.5], ["O", "4i", 0, 0.1602, 0], ["O", "4j", 0, 0.3404, 0.5], ["O", "8o", 0.2501, 0, 0.2513]], "relaxed_in": "r²SCAN+U (U = 1 eV on Cr)", "starting_structure": "a guess, made by putting other elements into another crystal's structure, and relaxing or resizing it with learned potentials"}, "ground_state": {"method": "r²SCAN+U", "program": "dft", "energy_above_hull_meV_per_atom": 0, "band_gap_eV": 3.16, "band_gap_with_spin_orbit_eV": 3.1, "magnetic_order": "antiferromagnetic"}, "notes_on_the_results": {"notes": ["With 2% less and more volume (steps of 0.02 in ln V), and the shape and atoms relaxed, in the same magnetic order, the pressure changes by +2.88 and −2.62 GPa, which is a bulk modulus of 137 GPa. Each 1% of volume changes a by 0.33%, b by 0.34% and c by 0.33%.", "The r²SCAN+U gap changes by −15 meV when squeezed and by +13 meV when stretched, so dE/d ln V is 0.70 eV and dE/dP is −5.1 meV per GPa.", "The least direct gap changes by −14 meV when squeezed and by +12 meV when stretched, so its dE/d ln V is 0.65 eV and its dE/dP is −4.8 meV per GPa.", "The integral of the spin density's size, which is 0.23 μB per atom, changes by −0.33% when squeezed and by +0.33% when stretched, so d ln m/d ln V is 0.17.", "A slope of under 1 eV in the volume is within the method's error, so even its sign is unsure."]}, "run_times": {"this_property": ["r²SCAN+U relaxation in a fixed cell, 7 runs (28 atoms, 120 k-points, spin-polarised): from 55 s (3 steps) to 80 s (4 steps) on 16 vCPUs (AMD EPYC), summing to 7.7 min.", "r²SCAN+U single point with band energies, 3 runs (28 atoms, 120 k-points, bands at 49 k-points, spin-polarised): 37 to 49 s each on 16 vCPUs (AMD EPYC), summing to 2.1 min.", "Together these used 2.6 vCPU-hours."]}}